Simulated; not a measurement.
{"formula": "La2SbS5Br", "space_group": "Pnma", "property": "Mössbauer parameters", "of": {"nucleus": "121Sb"}, "method": {"name": "r²SCAN", "program": "dft", "known_error": "In our tests its isomer shifts missed 16 measured ones by 0.5 mm/s on average, and its quadrupole couplings missed 83 measured ones of various elements, three of them Sb's, by 10% in the median."}, "notes": ["The parameters are for atoms at rest. Velocities are for the γ ray of 37.13 keV. The coupling is eQVzz, for the ground level's tabulated quadrupole moment Q of −543 mb (Stone, IAEA, INDC(NDS)-0833, 2021).", "The isomer shift is against InSb, from the density at the nucleus by a straight line that is fitted to the measured shifts of 16 sites. In our tests that line put InSb itself at +0.47 mm/s, and not at zero. How well it ranks similar crystals hasn't been tested.", "Spin–orbit coupling is left out, which can move the gradients at and beside Sb. In our tests it moved some heavy elements' by next to nothing, and Bi's in Bi₂Se₃ by over half.", "The remaining notes are on the crystal's structure and ground state.", "The gap in r²SCAN is typically 20 to 30% too narrow, by our tests."], "structure": {"cell": {"a": 9.002, "b": 5.473, "c": 18.072}, "sites": [["La", "4c", 0.1588, 0.25, 0.2003], ["La", "4c", 0.226, 0.25, 0.469], ["Sb", "4c", 0.0144, 0.25, 0.6674], ["S", "4c", 0.28, 0.25, 0.6413], ["S", "4c", 0.4269, 0.25, 0.9578], ["S", "4c", 0.4841, 0.25, 0.1556], ["S", "8d", 0.1513, 0.56, 0.827], ["Br", "4c", 0.0988, 0.25, 0.0285]], "relaxed_in": "r²SCAN", "starting_structure": "a calculated one from the Materials Project"}, "values": {"sites": {"Sb": {"isomer_shift_mm_per_s": -4.21, "quadrupole_coupling_mm_per_s": 12.27, "Vzz_1e21_V_per_m2": -28.0, "asymmetry": 0.77, "Vzz_axis": "at 42° to its shortest bond (to S)"}}}, "ground_state": {"method": "r²SCAN", "program": "dft", "energy_above_hull_meV_per_atom": 0, "magnetic_order": "none"}, "notes_on_the_results": {"notes": ["By Löwdin's projections, Sb's valence shell holds 1.76 s and 2.44 p electrons, of which the p orbital along the axis of Vzz holds 0.98 electrons, and the two across it 0.73 each on average. These counts move charge from anions to cations, so they compare only between sites with like neighbours, and to about 0.03 electron. In our tests such counts followed large changes of a gradient, but not always those of about 10%. In a few test crystals an s electron was worth about −19 mm/s of shift, and a p electron +1."]}, "run_times": {"this_property": ["r²SCAN single point with electric field gradients (36 atoms, 40 k-points): 22 s on 16 vCPUs (AMD EPYC).", "r²SCAN single point (36 atoms, 40 k-points): 37 s on 16 vCPUs (AMD EPYC).", "Together these used 16 vCPU-minutes."]}}